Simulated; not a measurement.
{"formula": "C15H13N3O2", "space_group": "P-1", "property": "refractive index and optical absorption", "method": {"name": "r²SCAN+rVV10 by independent particles, moved to HSE06's gap, without excitons, local fields, phonons or spin–orbit coupling", "program": "dft", "known_error": "In our tests on three crystals of molecules or rare-gas atoms the refractive index was 6 to 9% too high, partly because their relaxed cells are denser than the measured ones."}, "notes": ["Local fields, which are strong in a molecule or a molecular ion, would lower the index most along its bonds, and can halve the birefringence, though they hardly changed a carbonate's.", "The onsets rest on HSE06's gap, which is too narrow in such crystals, and leave out excitons, which lower a real edge and so take back much of that error, or reverse it. In our two tests, that gap lay 0.3 and 0.4 eV above the measured edge of absorption.", "Coordinates of k are in the reciprocal axes of the conventional cell.", "The remaining notes are on the crystal's structure and ground state.", "In a crystal of molecules, the gap in r²SCAN+rVV10 was typically 35 to 45% narrower than by G₀W₀ in our tests."], "values": {"refractive_index_at_long_wavelengths": 1.8, "electronic_permittivity": 3.24, "refractive_index_at_589_nm": 1.85, "refractive_index_at_589_nm_by_polarisation": {"at 5° from a": 1.62, "at 27° from c": 1.92, "at 12° from b": 2.0}, "birefringence_at_long_wavelengths": 0.339, "birefringence_at_589_nm": 0.386, "abbe_number": 20, "onset_of_direct_absorption_at_1_per_μm_eV": 4.14, "onset_above_band_gap_eV": 0.15, "onset_of_direct_absorption_at_10_per_μm_eV": 4.26, "direct_absorption_at_589_nm_per_μm": 0, "efficiency_of_an_ideal_solar_cell_0.5_μm_thick_by_direct_absorption_percent": 0.0}, "structure": {"cell": {"a": 6.506, "b": 8.821, "c": 11.244, "alpha": 103.58, "beta": 102.76, "gamma": 93.43}, "sites": [["C", "2i", 0.0089, 0.4565, 0.2992], ["C", "2i", 0.1402, 0.7668, 0.8735], ["C", "2i", 0.2043, 0.0106, 0.881], ["C", "2i", 0.2306, 0.7718, 0.1001], ["C", "2i", 0.2288, 0.1537, 0.8511], ["C", "2i", 0.2407, 0.8956, 0.4136], ["C", "2i", 0.2514, 0.0051, 0.008], ["C", "2i", 0.2784, 0.8507, 0.5264], ["C", "2i", 0.3002, 0.2886, 0.9492], ["C", "2i", 0.3208, 0.1383, 0.1064], ["C", "2i", 0.34, 0.8256, 0.3213], ["C", "2i", 0.3445, 0.2809, 0.0746], ["C", "2i", 0.4169, 0.7398, 0.5458], ["C", "2i", 0.4804, 0.7161, 0.3392], ["C", "2i", 0.4803, 0.3254, 0.5468], ["H", "2i", 0.0326, 0.5836, 0.3158], ["H", "2i", 0.0563, 0.5546, 0.8966], ["H", "2i", 0.0924, 0.5757, 0.6431], ["H", "2i", 0.1626, 0.4141, 0.3271], ["H", "2i", 0.1376, 0.9842, 0.3962], ["H", "2i", 0.1922, 0.1586, 0.7533], ["H", "2i", 0.2007, 0.9001, 0.6], ["H", "2i", 0.3204, 0.402, 0.9288], ["H", "2i", 0.3539, 0.1326, 0.2034], ["H", "2i", 0.37, 0.4101, 0.5312], ["H", "2i", 0.3963, 0.3884, 0.149], ["H", "2i", 0.4442, 0.705, 0.6337], ["H", "2i", 0.4447, 0.3362, 0.7348], ["O", "2i", 0.1882, 0.6323, 0.0863], ["O", "2i", 0.303, 0.8783, 0.2116], ["N", "2i", 0.09, 0.6108, 0.8332], ["N", "2i", 0.1355, 0.863, 0.8004], ["N", "2i", 0.2102, 0.8445, 0.003]], "relaxed_in": "r²SCAN+rVV10", "starting_structure": "a measured one from the Crystallography Open Database"}, "ground_state": {"method": "r²SCAN+rVV10", "program": "dft", "energy_above_hull_meV_per_atom": 199, "magnetic_order": "none"}, "notes_on_the_results": {"notes": ["Every transition is moved up by 0.77 eV, which makes the least direct gap 4.00 eV, as in HSE06. That is also its band gap, to within 0.02 eV.", "The transition across r²SCAN+rVV10's least direct gap, at the zone-boundary point k = (0.5, 0.5, −0.5), is forbidden or nearly so: its Kane energy 2|p|²/m is under 0.01 eV. The first transition at that point whose mean Kane energy is 1 eV or more lies 0.66 eV higher.", "Some polarisation reaches 1 per μm at 4.05 eV, and at 4.30 eV all of them do, a spread of 0.26 eV. The first polarisation lies nearly perpendicular to the ac plane and the last at 4° from a, 86° apart.", "Up to 11 eV, the mean ε₂, smoothed by 0.1 eV, has 6 peaks, of which the lowest in energy and the most prominent are 1.3 at 4.3 eV, 3.6 at 4.9 eV, 5.5 at 5.9 eV and 1.6 at 7.3 eV."]}, "run_times": {"this_property": ["HSE06 single point with band energies (66 atoms, 12 k-points, bands at 6 k-points): 19 s on 32 vCPUs (AMD EPYC).", "r²SCAN+rVV10 single point with independent-particle optics (66 atoms, 36 k-points, 18-point k-mesh for the optics, 252 bands, k·p interpolation between the k-points): 36 s on 16 vCPUs (AMD EPYC).", "r²SCAN+rVV10 single point with independent-particle optics (66 atoms, 36 k-points, 1 k-point for the optics, 91 empty bands): 46 s on 16 vCPUs (AMD EPYC).", "Together these used 32 vCPU-minutes."]}}